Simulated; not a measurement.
{"formula": "In2NpBr8", "space_group": "C2/m", "property": "refractive index and optical absorption", "method": {"name": "r²SCAN+rVV10 by independent particles, moved to HSE06's gap, without excitons, local fields, phonons or spin–orbit coupling", "program": "dft", "known_error": "We have no test on magnets, and in our tests on 54 other crystals with direct gaps over 1.2 eV, it missed the refractive index measured below the gap by 3% on average."}, "notes": ["Spin–orbit coupling, which is left out, splits a partly filled f shell, and may change the gap and this spectrum markedly.", "The onsets share the error of HSE06's gap. We have no test on such magnets, and in our tests on four magnetic dioxides of actinides HSE06 missed the measured gap by 0.3 eV on average.", "Coordinates of k are in the reciprocal axes of the conventional cell.", "The remaining notes are on the crystal's structure and ground state.", "A partly filled 5f shell has several states in r²SCAN, and a calculation can end in one that is up to 0.1 eV per atom above the lowest, with another gap and another ranking of the magnetic orders.", "The ground state's moments on neptunium are the spins alone, without the orbital moments that spin–orbit coupling brings. The real moments on neptunium, and their order, may be quite different, or they may vanish.", "r²SCAN puts the filled 5f levels of neptunium too high and the empty ones too low, so the real gap may be much wider than r²SCAN's, as it was by 1.5 to 2 eV in our tests of three dioxides.", "r²SCAN+rVV10 can choose the wrong magnetic order, or give one to a crystal that really has none."], "caution": "The crystal's structure or ground state is in some doubt; see the notes after the results.", "values": {"refractive_index_at_long_wavelengths": 1.95, "electronic_permittivity": 3.8, "refractive_index_at_589_nm": 2.04, "refractive_index_at_589_nm_by_polarisation": {"along b": 1.91, "at 25° from c": 2.03, "at 55° from a": 2.18}, "birefringence_at_long_wavelengths": 0.207, "birefringence_at_589_nm": 0.275, "abbe_number": null, "onset_of_direct_absorption_at_1_per_μm_eV": 2.65, "onset_above_band_gap_eV": 0.33, "onset_of_direct_absorption_at_10_per_μm_eV": 3.88, "direct_absorption_at_589_nm_per_μm": 0, "efficiency_of_an_ideal_solar_cell_0.5_μm_thick_by_direct_absorption_percent": 9.6}, "structure": {"cell": {"a": 12.908, "b": 7.982, "c": 9.135, "beta": 119.68}, "sites": [["In", "4i", 0.0997, 0, 0.6574], ["Np", "2a", 0, 0, 0], ["Br", "4i", 0.2139, 0, 0.2776], ["Br", "4i", 0.315, 0, 0.7497], ["Br", "8j", 0.0793, 0.2402, 0.8459]], "relaxed_in": "r²SCAN+rVV10", "starting_structure": "a calculated one from the Alexandria database"}, "ground_state": {"method": "r²SCAN+rVV10", "program": "dft", "energy_above_hull_meV_per_atom": 159, "magnetic_order": "ferromagnetic", "kind_of_order_is_decided_in_this_method": false}, "notes_on_the_results": {"notes": ["Every transition is moved up by 0.94 eV, which makes the least direct gap 2.33 eV, as in HSE06. That is also its band gap, to within 0.02 eV.", "The transition across r²SCAN+rVV10's least direct gap, at the zone-boundary point k = (1, 0, 0), is forbidden or nearly so: its Kane energy 2|p|²/m is under 0.01 eV. The first transition at that point whose mean Kane energy is 1 eV or more lies 2.14 eV higher.", "Direct absorption that is under 1 per μm, but can still matter in a thick piece, begins at the least direct gap of 2.33 eV.", "Some polarisation reaches 1 per μm at 2.52 eV, and at 3.06 eV all of them do, a spread of 0.54 eV. The first polarisation lies nearly perpendicular to the bc plane and the last along b, 90° apart.", "Up to 9 eV, the mean ε₂, smoothed by 0.1 eV, has peaks of 2.5 at 4.5 eV, 3.8 at 6.1 eV and 3.7 at 6.8 eV.", "The mean index rises by 0.0963 from 656 to 486 nm, for an Abbe number of 10.8, which doesn't count, since the crystal absorbs at or near those wavelengths.", "Sunlight (AM1.5G) offers 8.7 mA/cm² above the band gap of 2.32 eV, of which a film 500 nm thick on a mirror, with no reflection at its front, absorbs 5.2. With only the radiative loss of a perfect absorber with that gap, a film's efficiency would be 9.6%.", "In a magnet one shift for all transitions is crude, and those within an ion's own shell, which colour many such crystals, are missing. Local fields would lower the index and the absorption most for light polarised perpendicular to its chains. With Np, spin–orbit coupling could lower the edge by anything from almost nothing to about 1.2 eV, and no value from this spectrum is corrected for that. If p, d or f levels of Np form a band edge, spin–orbit coupling mixes them, which can brighten a weak or forbidden transition, though not one that parity forbids, and can shrink the spread between polarisations. r²SCAN+rVV10 misplaces the f levels of Np, so the transitions from or to them are unreliable.", "The remaining notes are on the crystal's structure and ground state.", "The crystal's relaxation moved far from the starting structure.", "The magnetic order is undecided, since the lowest states are too close to rank with confidence. The spins lie 7.6 Å or more apart and hardly couple, so they would be paramagnetic at all but the lowest temperatures.", "The gap depends on the order: in r²SCAN+rVV10 and on the same k-points, another state, with opposed spins and no net moment, has a gap that is 0.12 eV wider."]}, "run_times": {"this_property": ["HSE06 single point with band energies, 2 runs (11 atoms, 18 k-points, bands at 5 k-points, spin-polarised): 2.7 to 3.8 min each on 16 vCPUs (AMD EPYC).", "PBEsol+U single point, 2 runs (11 atoms, 9 k-points, spin-polarised): 5 to 9 s each on 4 vCPUs (AMD EPYC).", "PBEsol+U search for the lowest filling of the orbitals (11 atoms, 9 k-points, spin-polarised, light settings): 46 s on 4 vCPUs (AMD EPYC).", "r²SCAN+rVV10 single point with independent-particle optics, 2 runs (11 atoms, 96 k-points, spin-polarised): 3.0 min (82 empty bands, k·p interpolation between the k-points) and 4.3 min (1 k-point for the optics, 32 empty bands) on 16 vCPUs.", "Together these used 3.7 vCPU-hours."]}}